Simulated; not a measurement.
{"formula": "NaLi2Mg2SbO6", "space_group": "C2/m", "property": "relaxed structure and formation energy", "method": {"name": "r²SCAN", "program": "dft", "known_error": "On oxides and halides in our tests, it missed measured formation enthalpies by 0.07 eV per atom and volumes by 1% on average. Its competing phases and elements may have used any of our builds. Put on one zero, their energies agreed within 0.13 meV per atom in nine of ten, but about one magnetic run in fifty ended in another state."}, "notes": ["A learned potential took the relaxation's first steps, and DFT finished it. No distortion of lower symmetry was looked for, except any that an order of spins or orbitals brings, so the crystal may be unstable against one.", "The values with spin–orbit coupling rest on a further run, with no atom moved. All the others leave it out.", "The hull is built from a list of measured and predicted phases of these elements, in the same method. Most of those were relaxed by a learned potential and then loosely by DFT, which in a few left the potential's cell as it was.", "A label such as O1 counts that element's sites, in the structure's order.", "Our list of phases has no other structure of this formula, so none was compared.", "The gap in r²SCAN is typically 20 to 30% too narrow, by our tests."], "structure": {"cell": {"a": 5.262, "b": 9.089, "c": 5.298, "beta": 107.38}, "sites": [["Na", "2a", 0, 0, 0], ["Li", "4g", 0, 0.3354, 0], ["Mg", "4h", 0, 0.1679, 0.5], ["Sb", "2d", 0, 0.5, 0.5], ["O", "4i", 0.2518, 0, 0.7167], ["O", "8j", 0.2197, 0.3386, 0.7194]], "relaxed_in": "r²SCAN", "before_relaxation": {"source": "a calculated one from the Open Quantum Materials Database", "space_group": "C2/m", "cell": {"a": 5.267, "b": 9.069, "c": 5.295, "beta": 107.88}, "sites": [["Na", "2a", 0, 0, 0], ["Li", "4g", 0, 0.3329, 0], ["Mg", "4h", 0, 0.1676, 0.5], ["Sb", "2d", 0, 0.5, 0.5], ["O", "4i", 0.2515, 0, 0.7182], ["O", "8j", 0.2231, 0.3366, 0.7218]]}}, "values": {"formation_energy_eV_per_atom": -2.305, "energy_above_hull_meV_per_atom": 22, "cohesive_energy_eV_per_atom": 4.58, "band_gap_eV": 4.46, "gap_is_direct": false, "least_direct_gap_eV": 4.62, "density_g_per_cm3": 4.16, "volume_Å3_per_atom": 10.07, "magnetic_order": "none", "formation_energy_with_spin_orbit_eV_per_atom": -2.302, "band_gap_with_spin_orbit_eV": 4.47, "least_direct_gap_with_spin_orbit_eV": 4.62, "dimensions_of_bonding": 3, "is_polar": false, "nearest_neighbours_Å": {"Sb–O": 1.98, "Mg–O": 2.07, "Li–O": 2.14, "Na–O": 2.28}, "neighbours": {"Na": "6 O (2 at 2.28 and 4 at 2.29 Å) [NaO₆ octahedron, angles 80 to 100°]", "Li": "6 O (2 at 2.14, 2 at 2.24 and 2 at 2.36 Å) [LiO₆ octahedron, uneven bonds, angles 82 to 97°]", "Mg": "6 O (2 at 2.07, 2 at 2.12 and 2 at 2.13 Å) [MgO₆ octahedron, angles 82 to 96°]", "Sb": "6 O (2 at 1.98 and 4 at 2.01 Å) [SbO₆ octahedron, angles 86 to 94°]", "O1": "1 Sb at 1.98 Å, 2 Mg at 2.12 Å, 2 Li at 2.24 Å and 1 Na at 2.28 Å", "O2": "1 Sb at 2.01 Å, 2 Mg at 2.07 and 2.13 Å, 2 Li at 2.14 and 2.36 Å and 1 Na at 2.29 Å"}, "shortest_distances_of_other_pairs_Å": {"Li–Li": 2.99, "Mg–Sb": 3.02, "Mg–Mg": 3.02, "Na–Li": 3.03, "Li–Sb": 3.04, "Li–Mg": 3.06, "Na–Mg": 3.06, "Na–Sb": 3.13}, "lowest_mixture_of_other_formulas": [{"formula": "Li3Mg2SbO6", "space_group": "C2", "share_of_atoms": 0.667, "formation_energy_eV_per_atom": -2.367, "structure_is_from": "our own calculations"}, {"formula": "Na3Mg2SbO6", "space_group": "C2/m", "share_of_atoms": 0.333, "formation_energy_eV_per_atom": -2.249, "structure_is_from": "OQMD"}], "energy_above_that_mixture_meV_per_atom": 22}, "notes_on_the_results": {"notes": ["Through its 6 O, Na shares edges with 6 Li, 4 Mg and 2 Sb, and corners with 4 Mg and 2 Sb. Through its 6 O, Li shares edges with 3 Na, 3 Li, 4 Mg and 2 Sb, and corners with 4 Mg and 2 Sb. Through its 6 O, Mg shares edges with 2 Na, 4 Li, 3 Mg and 3 Sb, and corners with 2 Na and 4 Li. Through its 6 O, Sb shares edges with 2 Na, 4 Li and 6 Mg, and corners with 2 Na and 4 Li.", "The formation energy is relative to bcc Na, bcc Li, hcp Mg, rhombohedral Sb and O₂ molecules.", "No moments survive from a start with parallel spins.", "The band gap is indirect, from the zone-boundary point k = (0, 1, 0) to Γ. The least direct gap lies at Γ. Here k is in the reciprocal axes of the conventional cell."]}, "run_times": {"relaxation_and_ground_state": ["The learned potential PET-MAD, first guess at the structure, which DFT may not use (12 atoms): 7 s on 4 vCPUs (AMD EPYC).", "r²SCAN single point, 3 runs (12 atoms): from 4 s (60 k-points) to 13 s (84 k-points, spin-polarised) on 4 vCPUs, summing to 29 s.", "r²SCAN relaxation (12 atoms, 84 k-points, 6 steps): 8 s on 4 vCPUs (AMD EPYC).", "r²SCAN single point with band energies (12 atoms, 84 k-points, bands at 150 k-points): 8 s on 16 vCPUs (Intel Xeon).", "r²SCAN single point with band energies (12 atoms, 84 k-points, bands at 27 k-points): 5 s on 4 vCPUs (AMD EPYC).", "r²SCAN+SOC single point with band energies (12 atoms, 60 k-points, bands at 12 k-points): 7 s on 16 vCPUs (Intel Xeon).", "Together these used 7.3 vCPU-minutes."]}}